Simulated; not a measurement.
{"formula": "Zn3MnSe4", "space_group": "I-42m", "property": "surface energy and band edges", "of": {"face": "(0 0 1)", "termination": "half a plane of Zn, with 2 Se at 1.40 Å beneath it as cut"}, "method": {"name": "r²SCAN on a slab, with HSE06 for the band edges that are marked so", "program": "dft", "known_error": "Magnets with a gap are untested, and on ten faces of other crystals ionisation energies were on average 0.8 eV too low in r²SCAN and 0.4 eV off in HSE06, and up to 1.7 and 1.1 too low."}, "notes": ["The slab was started in the crystal's magnetic order, and no other was tried at the face.", "The moments are sizes, for each element's outermost atoms, however deep those lie. Each is within a sphere whose radius is about 0.4 of its atom's shortest bond, so a change in that bond at the face changes the value by that alone.", "The cut leaves half of one plane on each side, and a face that ends in a whole plane can have very different values.", "The cut breaks 12.2 Zn–Se (2.46 Å) bonds per nm², for the two new faces together.", "The slab's atoms weren't shaken in DFT, so any distortion that orders the orbitals at the face may have been missed. In our tests with a U on six faces whose ions have a choice of orbitals, shaking lowered two surface energies, by 12 and 23%.", "The slab is bare and stoichiometric. A learned potential (PET-OMat) chose its cut and starting positions, from which r²SCAN relaxed it, with its middle held. A reconstruction may have been missed.", "The remaining notes are on the crystal's structure and ground state.", "r²SCAN can choose the wrong magnetic order, or give one to a crystal that really has none."], "caution": "Some of these results are doubtful; see the notes after them.", "structure": {"cell": {"a": 5.72, "c": 11.429}, "sites": [["Zn", "2a", 0, 0, 0], ["Zn", "4d", 0, 0.5, 0.25], ["Mn", "2b", 0, 0, 0.5], ["Se", "8i", 0.2444, 0.2444, 0.1273]], "relaxed_in": "r²SCAN", "starting_structure": "a guess, made by putting other elements into another crystal's structure, and relaxing or resizing it with learned potentials", "slab": {"atoms": 48, "thickness_A": 17.1, "surface_cell": {"a": 5.72, "b": 11.44, "gamma": 90.0}}}, "values": {"surface_energy_J_per_m2": 0.56, "ionisation_energy_eV": 5.57, "electron_affinity_eV": 3.71, "ionisation_energy_hse06_eV": 6.0, "electron_affinity_hse06_eV": 3.51, "gap_at_face_eV": 1.86, "tensile_surface_stress_averaged_over_directions_N_per_m": -0.2, "outer_atoms_move_out_from_slab_middle_A": {"Zn": -1.25}, "moment_within_spheres_of_topmost_atoms_μB": {"Mn": 4.29}, "their_moment_within_spheres_in_the_crystal_μB": {"Mn": 4.29}}, "ground_state": {"method": "r²SCAN", "program": "dft", "energy_above_hull_meV_per_atom": 12, "magnetic_order": "antiferromagnetic"}, "notes_on_the_results": {"notes": ["Relaxing moves Zn atoms by up to 1.3 Å, so the values are of a face that has rearranged, and may no longer end as it was cut.", "The remaining notes are on the crystal's structure and ground state.", "Without a U, the gap in r²SCAN of a compound with moments on an open d shell can be several times too narrow."]}, "run_times": {"this_property": ["The learned potential PET-OMat, first guess at the structure, which DFT may not use (16 atoms): 10 s on 4 vCPUs (AMD EPYC).", "The learned potential PET-OMat, screening and relaxations of candidate slabs, 3 runs (at most 96 atoms): from 43 s (1 face) to 5.1 min (13 faces) on 16 vCPUs, summing to 6.6 min.", "r²SCAN relaxation in a fixed cell, 6 runs (spin-polarised, cell with vacuum): from 47 s (48 atoms, 6 k-points, 4 steps) to 3.6 min (80 atoms, 6 k-points, 4 steps) on 16 vCPUs (Intel Xeon), summing to 12 min.", "r²SCAN single point, 11 runs (spin-polarised): from 24 s (16 atoms, 48 k-points) to 8.8 min (144 atoms, 4 k-points, cell with vacuum) on 16 vCPUs, summing to 23 min.", "r²SCAN single point, 2 runs (16 atoms, spin-polarised): 40 s (36 k-points) and 56 s (40 k-points) on 4 vCPUs (Intel Xeon).", "r²SCAN single point with band energies, 3 runs (spin-polarised, cell with vacuum): from 2.6 min (48 atoms, 8 k-points, bands at 18 k-points) to 29 min (144 atoms, 4 k-points, bands at 14 k-points) on 16 vCPUs (Intel Xeon), summing to 40 min.", "r²SCAN single point with band energies (16 atoms, 25 k-points, bands at 1 k-point, spin-polarised): 24 s on 4 vCPUs (Intel Xeon).", "HSE06 single point with band energies (16 atoms, 25 k-points, bands at 2 k-points, spin-polarised): 30 s on 16 vCPUs (AMD EPYC).", "HSE06 single point, 3 runs (spin-polarised, cell with vacuum): from 2.7 min (48 atoms, 2 k-points) to 16 min (96 atoms, 2 k-points) on 16 vCPUs (Intel Xeon), summing to 25 min.", "Together these used 29 vCPU-hours.", "These runs were for 3 cuts of its faces together."]}}